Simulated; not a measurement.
{"formula": "NbS2Cl2", "space_group": "C2/m", "property": "relaxed structure and ground state", "method": {"name": "r²SCAN", "program": "ABINIT 10.8.3", "in_general": "The crystal is relaxed with density functional theory in ABINIT, a plane-wave PAW code, using r²SCAN, a meta-GGA functional, with spin. DFT starts from a learned potential's guess (PET-MAD or PET-OMat) where that lies near the starting structure, and from the starting structure too where the guess goes far. A few collinear magnetic orders are tried wherever a moment survives, and the relaxation keeps the starting symmetry unless such an order lowers it. All this is at 0 K, for perfectly ordered crystals, without zero-point energy, spin–orbit coupling, a Hubbard U or long-range dispersion forces. ABINIT's PAW files are the JTH set, which was made with PBE."}, "structure": {"cell": {"a": 6.316, "b": 11.147, "c": 7, "beta": 110.61}, "sites": [["Nb", "4g", 0, 0.129, 0], ["S", "4i", 0.1472, 0, 0.31], ["S", "4i", 0.3406, 0, 0.1348], ["Cl", "8j", 0.2236, 0.2077, 0.7803]], "relaxed_in": "r²SCAN", "starting_structure": "a measured one from the Crystallography Open Database", "before_relaxation": {"space_group": "C2/m", "cell": {"a": 6.278, "b": 11.091, "c": 6.693, "beta": 111.06}, "sites": [["Nb", "4g", 0, 0.1295, 0], ["S", "4i", 0.1468, 0, 0.3242], ["S", "4i", 0.3441, 0, 0.1477], ["Cl", "8j", 0.2214, 0.2077, 0.7653]]}}, "values": {"volume_Å3_per_atom": 23.06, "density_g_per_cm3": 3.28, "formation_energy_eV_per_atom": -1.237, "band_gap_eV": 1.71, "least_direct_gap_eV": 1.71, "magnetic_order": "none"}, "measured": ["Measured at an unlisted temperature: a = 6.278 Å, b = 11.091 Å, c = 6.693 Å and β = 111.06° (Rijnsdorp et al., Journal of Solid State Chemistry 30, 365, 1979; COD 1522781). The relaxed volume is 6.1% larger. In the measured cell, the relaxed fractional coordinates put every atom within 0.10 Å of its measured place."], "notes_on_the_results": {"notes": ["Relaxed NbS₂Cl₂: space group C2/m, 10 atoms in the primitive cell, 23.06 Å³ per atom, 3.28 g/cm³", "Neighbours: Nb has 4 S (2 at 2.48 and 2 at 2.49 Å), 4 Cl (2 at 2.58 and 2 at 2.61 Å) and 1 Nb at 2.87 Å. S1 has 1 S at 2.01 Å and 2 Nb at 2.49 Å. S2 has 1 S at 2.01 Å and 2 Nb at 2.48 Å. Cl has 2 Nb at 2.58 and 2.61 Å (106° apart).", "The strongest bonds, judged by their lengths, form layers, and the shortest contact between those is S–S at 3.74 Å.", "Formation energy: −1.237 eV per atom, from bcc Nb (space group Im-3m), orthorhombic S₈ (space group Fddd) and Cl₂ molecules.", "Magnetism: no moments survive from a start with parallel spins.", "Band gap (r²SCAN): 1.71 eV, direct, at the zone-boundary point k = (0, 1, 0.5). Here k is in the reciprocal axes of the conventional cell."]}, "run_times": {"this_calculation": ["ABINIT, r²SCAN single point (10 atoms, 3×3×3 k-mesh, spin-polarised, light settings): 1.9 min on 16 vCPUs (Intel Xeon).", "The learned potential PET-OMat, finite-difference Hessian to precondition DFT's relaxation, 2 runs (10 atoms): 9 to 12 s each on 4 vCPUs.", "ABINIT, r²SCAN relaxation, 2 runs (10 atoms): 11 min (100 k-points, 3 steps) and 42 min (3×3×3 k-mesh, 5 steps) on 16 vCPUs.", "ABINIT, r²SCAN single point with band energies (10 atoms, 45 k-points, bands at 137 k-points): 3.9 min on 16 vCPUs (Intel Xeon).", "Together these used 16 vCPU-hours."]}}